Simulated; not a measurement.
{"formula": "CsAgZn2Cl6", "space_group": "C2/c", "property": "spin–orbit splittings at the band edges", "method": {"name": "r²SCAN with spin–orbit coupling", "program": "dft", "known_error": "In our tests on 11 semiconductors with no atom heavier than tellurium, r²SCAN's split-off energies were typically 5% under the measured ones (in Carrier and Wei, arXiv:cond-mat/0403409), while its gaps are usually too narrow, and its spin splittings have had only one test against measurement (Sakano et al., arXiv:1205.3005)."}, "notes": ["The bands, and so the gap, were made self-consistent with spin–orbit coupling, with no atom moved.", "The crystal has an inversion, which with time reversal keeps every level twofold, so no band's spins are split.", "Coordinates of k are in the reciprocal axes of the conventional cell.", "The remaining notes are on the crystal's structure and ground state.", "r²SCAN+rVV10 puts Cu's and Ag's filled d levels too high, so such a compound's gap is typically 1 to 2 eV too narrow, and can close."], "structure": {"cell": {"a": 13.225, "b": 12.185, "c": 6.973, "beta": 105.64}, "sites": [["Cs", "4e", 0, 0.2014, 0.25], ["Ag", "4e", 0, 0.6123, 0.25], ["Zn", "8f", 0.2185, 0.0916, 0.7924], ["Cl", "8f", 0.1097, 0.4352, 0.1307], ["Cl", "8f", 0.1373, 0.0206, 0.0187], ["Cl", "8f", 0.1649, 0.2636, 0.7155]], "relaxed_in": "r²SCAN+rVV10", "starting_structure": "a calculated one from the Alexandria database"}, "values": {"r²SCAN_gap_without_the_coupling_eV": 3.26, "r²SCAN_gap_with_the_coupling_eV": 3.23, "valence_top_at": "near k = (0.67, 0, −0.12)", "conduction_bottom_at": "Γ", "valence_spin_splitting_meV": 0, "valence_spin_splitting_coefficient_α_eV_Å": 0, "conduction_spin_splitting_meV": 0, "conduction_spin_splitting_coefficient_α_eV_Å": 0}, "ground_state": {"method": "r²SCAN+rVV10", "program": "dft", "energy_above_hull_meV_per_atom": 24, "magnetic_order": "none"}, "notes_on_the_results": {"notes": ["Without the coupling, neither edge is a threefold level that lies clear of the other bands, so no split-off energy is given."]}, "run_times": {"this_property": ["r²SCAN single point (20 atoms, 24 k-points): 8 s on 4 vCPUs (AMD EPYC).", "r²SCAN single point (20 atoms, 75 k-points): 6 s on 16 vCPUs (AMD EPYC).", "r²SCAN single point with band energies, 2 runs (20 atoms, 24 k-points): 6 s (bands at 20 k-points) and 7 s (bands at 35 k-points) on 16 vCPUs (AMD EPYC).", "r²SCAN+SOC single point with band energies (20 atoms, 24 k-points, with a search for the band edges over many further k-points): 14 s on 16 vCPUs (AMD EPYC).", "Together these used 9.3 vCPU-minutes."]}}